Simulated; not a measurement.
{"formula": "Y6C2OS3", "space_group": "C2/m", "property": "band gap", "method": {"name": "HSE06, without phonons or spin–orbit coupling", "program": "dft", "known_error": "In our tests HSE06 closed several narrow gaps, of up to 0.3 eV, and an optical one of 0.75 eV. A zero can also be false where the real crystal has a lower symmetry."}, "notes": ["The calculation keeps the crystal's symmetry, so it could miss a gap that needs orbitals or charges to order, or atoms to pair."], "structure": {"cell": {"a": 6.377, "b": 11.035, "c": 6.62, "beta": 108.71}, "sites": [["Y", "4i", 0.268, 0, 0.7859], ["Y", "8j", 0.2409, 0.1693, 0.2141], ["C", "4g", 0, 0.3332, 0], ["O", "2a", 0, 0, 0], ["S", "2d", 0, 0.5, 0.5], ["S", "4h", 0, 0.1658, 0.5]], "relaxed_in": "r²SCAN", "starting_structure": "a calculated one from the Alexandria database"}, "values": {"band_gap_eV": 0.0}, "ground_state": {"method": "r²SCAN", "program": "dft", "energy_above_hull_meV_per_atom": 20, "band_gap_eV": 0.0, "magnetic_order": "none"}, "run_times": {"this_property": ["HSE06 single point with band energies (12 atoms, 84 k-points, bands at 7 k-points): 22 s on 16 vCPUs (AMD EPYC)."]}}